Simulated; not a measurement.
{"property": "capture of carriers at a defect's level", "host": "Hf₀.₅Zr₀.₅O₂ in hafnia's polar orthorhombic form, with Hf and Zr in alternate (001) planes", "formula": "HfZrO4", "space_group": "Pc", "defect": "Sc on a site of Hf next to an interstitial H", "symbol": "Sc_Hf–H_i", "level": "(-1/-2)", "series": ["Capture at the levels of Sc_Hf–H_i in Hf₀.₅Zr₀.₅O₂ in hafnia's polar orthorhombic form, with Hf and Zr in alternate (001) planes", "Capture at the (-1/-2) level of Sc_Hf in Hf₀.₅Zr₀.₅O₂ in hafnia's polar orthorhombic form, with Hf and Zr in alternate (001) planes, alone and with a neighbouring defect", "Capture at the (-1/-2) level of H_i in Hf₀.₅Zr₀.₅O₂ in hafnia's polar orthorhombic form, with Hf and Zr in alternate (001) planes, alone and with a neighbouring defect"], "method": "Every value is calculated by DFT, and not measured, in our plane-wave PAW DFT code. Each is under its method's name: the screened hybrid HSE06; DD-r²SCAN, which is r²SCAN with a share of 1/ε∞ = 0.205 of unscreened exact exchange; the middle-range hybrid HISS; or plain r²SCAN, whose gap is too narrow. The cell has 144 sites, on r²SCAN's lattice, with one mean-value k-point and smooth cutoffs centred on 510 eV (HSE06 and HISS) and 540 eV (DD-r²SCAN and r²SCAN). Each charge's start came from a search of many sites, shapes and spins in r²SCAN and HSE06, on an earlier build. HSE06 relaxed those starts. To find two states that a downhill path joins, one charge's structure is then given the other charge and relaxed. Each method relaxed both states at those spins, and followed each along the line through the minima, with closed shells kept unpolarised. Lower electronic states were searched for at both minima's structures, and not at the other points. The points take a looser SCF tolerance than the default, which moved a test's energy by under 0.2 meV. Where the carrier leaves its orbital on the defect, the difference of the two curves is extended as a straight line. Levels have Kumagai and Oba's correction (Phys. Rev. B 89, 195205), and count from that method's own band edges. The ions beyond the cell are added, as a second vibration that a point charge displaces, to the relaxation energies, Huang–Rhys factors, light, barriers and cross-sections. Cross-sections follow Alkauskas, Yan and Van de Walle (Phys. Rev. B 90, 075202), on each method's anharmonic curves. All take HSE06's electron–phonon coupling with the bands within 26 meV of the edge, uncorrected for the cell's charge, and a point charge's Sommerfeld factor at HSE06's harmonic mean mass. That analysis is by our own code. There is no spin–orbit coupling, dispersion term, vibrational entropy or narrowing of the gap by vibrations.", "lab_check": {"result": "This kind missed most of the marks that were set before it was compared with measurements. Only its levels passed. The figures are HSE06's, mostly for Si, Ge and GaN, and no gate oxide or silicon nitride was checked.", "levels": "Passed in HSE06 and DD-r²SCAN, and missed in the other two. 55 of 57 were found, and missed by 0.13 eV on average (10% of the gap), and by up to 0.67. DD-r²SCAN's missed by 0.13, HISS's by 0.18 and r²SCAN's by 0.28. Differences within a host missed by 0.14 eV, which is 90% of their mean size, though those over 0.2 eV had the right sign in 93% of pairs. The only three in oxides (Ga₂O₃ and ZnO) were all about 0.4 eV too shallow (34 to 71% of their depth). HSE06's gaps of GaN and AlN are 8% too narrow, and the other hybrids' 5 to 16% too wide. Oxides' gaps may be further off.", "relaxation_energies": "Missed. 20 were too large by 0.17 eV on average (53% of the measured mean), as an offset and not a factor, and the other hybrids' were larger still. In GaN about 0.07 eV of that comes from how the measured ones are defined. Changes within a host were good to 28%, and those over 0.1 eV had the right sign in 96% of pairs. Ten phonon energies were 37% too low, largely as they leave out the ions beyond the cell.", "light": "Missed. All 16 energies were too low, by 0.45 eV on average (17%; DD-r²SCAN's missed by 12% and HISS's by 11%) and by up to 1.3 in ZnO, though changes over 0.2 eV within a host all had the right sign. Ten widths in GaN were within 11% on average, but their order was unreliable.", "cross_sections": "Missed badly. 30 of 44 got a value. The 16 that release under three times their relaxation energy were off by a median factor of 10, and by up to 10⁵. The other 14 were off by a median factor of about 6,000, and by up to 10¹⁰ or more, nearly all too low, as were all 7 at attractive centres.", "barriers": "Missed. The cross-sections' own had a value for only 11, which missed by 0.02 eV on average, or as much as their size. Of the 16 classical barriers on the curves, 8 were under 0.1 eV, and the rest were 0.12 to 2.3 eV. So a high barrier or a small cross-section here doesn't show that the real capture is slow."}, "known_error": "A random sample, of 69 levels of 25 defects, was repeated in HSE06 in a cell about twice as large, at one k-point. In gaps over 2 eV the levels moved by 0.3% of the gap on average, the relaxation energies by 1.5% of their mean and the barriers by 5% of theirs. In narrower gaps those were 1.3%, 7% and 27%, the last mostly in a few cases. Cross-sections typically moved under twofold, but at worst by over 10⁵ (in Ge). By the later, fuller set of those repeats, about one in nine distances between the minima, and one in seven Huang–Rhys factors, moved by 10% or more. Searching 26 crossings in all coordinates changed their barriers by about 20% of their mean, and lowered 5 by over 0.1 eV. In a small cell, VASP's HSE06 repeated 172 sums of the two relaxation energies to 0.3% of their mean in the wider gaps, and to 0.5% in the narrower. In one more it ended in another electronic state, and was 55% higher. A barrier that rests on an extended curve is rough. Searching 61 defects again, with three times the random moves, found a lower state at 7 of their 183 stable charges (4%).", "definitions": "Q is the mass-weighted distance along the straight line from the higher charge's minimum (x = 0) to the lower's (x = 1). A charge's relaxation energy is its energy at the other's structure above its own minimum. Its phonon energy is from the cell's curvature along Q about that minimum, and its Huang–Rhys factor counts the phonons in its relaxation. A barrier on the curves is the least classical energy at which the two states meet, with the carrier at its band's edge. Tunnelling or a crossing off the line can make a real activation energy far lower, and a repulsive centre's field adds to it. Marcus's is (released − λ)²/4λ, for the mean relaxation energy λ, where the two are within twofold. A capture is inverted if it releases more than the final charge's relaxation energy. Light's energies are vertical ones, between the level and that band's edge. They're given where they lie in the gap and both charges keep the carrier on the defect, and don't show that it glows. A width is at half height, for a Gaussian. It takes one vibration along the line for all those in the cell, and so is narrower than they would give wherever soft and stiff ones both take part. A cross-section is for direct capture by many phonons alone, into one final structure, and is the coefficient over √(3kT/m), with the density-of-states mass. It leaves out capture through excited or hydrogen-like states, other vibrations, Auger capture and light, so a real one can be far larger. The carrier is taken to be in its band, though many oxides trap holes by themselves. A host's atom between the sites, with an empty site beside it, has sometimes just swung aside by about 1 Å, with its bonds whole. A small v is a vacancy.", "notes_with_values_in_HSE06_unless_they_name_another_method": ["In this host HSE06 traps a hole with no defect, about 0.35 eV from its band's edge. So a defect binds one only by as much as its level is deeper than that.", "Some of these results are doubtful; see the notes after them."], "band_gap_eV": {"HSE06": 5.62, "DD-r²SCAN": 6.33, "HISS": 6.49, "r²SCAN": 4.47}, "level_above_valence_band_eV": {"HSE06": 3.02, "DD-r²SCAN": 3.34, "HISS": 3.59, "r²SCAN": 2.24}, "distance_between_the_minima_u½Å": {"HSE06": 5.47, "DD-r²SCAN": 5.56, "HISS": 5.65, "r²SCAN": 5.56}, "longest_move_of_an_atom_Å": {"HSE06": 0.71, "DD-r²SCAN": 0.68, "HISS": 0.72, "r²SCAN": 0.68}, "part_of_each_relaxation_energy_from_ions_beyond_the_cell_eV": 0.29, "states": [{"charge": -1, "net_spin_μB": 1, "structure_in_HSE06": "One H lies between the sites, with 1 O at 1.00 Å. One Sc lies on a 7-fold site of Hf, with 7 O at 2.10 to 2.32 Å and 1 H at 2.36 Å. Those two atoms are 2.36 Å apart.", "relaxation_energy_eV": {"HSE06": 2.22, "DD-r²SCAN": 2.24, "HISS": 2.44, "r²SCAN": 1.95}}, {"charge": -2, "net_spin_μB": 0, "structure_in_HSE06": "One H lies between the sites, with 1 Zr at 1.96 Å, 1 Hf at 2.00 Å and 5 O at 2.14 to 2.34 Å. One Sc lies on a 7-fold site of Hf, with 7 O at 2.13 to 2.44 Å and 1 H at 2.59 Å. Those two atoms are 2.59 Å apart. Of the host's other atoms, these have drawn together: Zr–O from 3.23 to 2.40 Å.", "relaxation_energy_eV": {"DD-r²SCAN": 3.31}}], "electron_capture": {"reaction": "Sc_Hf–H_i(-1) + e⁻ → Sc_Hf–H_i(-2)", "centre": "repulsive", "energy_released_eV": {"HSE06": 2.6, "DD-r²SCAN": 2.99, "HISS": 2.91, "r²SCAN": 2.23}, "Marcus's_barrier_eV": {"DD-r²SCAN": 0.0}, "absorbed_light_that_frees_the_carrier_eV": {"HSE06": 4.82, "DD-r²SCAN": 5.22, "HISS": 5.34, "r²SCAN": 4.18}}, "hole_capture": {"reaction": "Sc_Hf–H_i(-2) + h⁺ → Sc_Hf–H_i(-1)", "centre": "attractive", "energy_released_eV": {"HSE06": 3.02, "DD-r²SCAN": 3.34, "HISS": 3.59, "r²SCAN": 2.24}, "Marcus's_barrier_eV": {"DD-r²SCAN": 0.03}, "emitted_light_eV": {"HSE06": 0.8, "DD-r²SCAN": 1.11, "HISS": 1.15, "r²SCAN": 0.29}}, "agreement_between_methods": {"the_level_lies": {"in the gap's upper half": "HSE06, DD-r²SCAN, HISS and r²SCAN"}}, "atoms_in_HSE06": {"orbital_that_takes_the_carrier": "By Löwdin's projections at x = 0.67 and one k-point, which can make like atoms differ, it has 28% on H1 (mostly s), 25% on O1 (mostly p), 12% on Zr2 (mostly d) and 7% on Hf1 (mostly d), and 2% on the half of the atoms that is furthest from the defect.", "bonds_and_near_distances_that_change_most_Å_from_-1_to_-2": ["O1–H1 0.996 → 2.141", "Zr3–O1 3.208 → 2.404", "Zr2–H1 2.608 → 1.960", "Hf1–H1 2.428 → 2.003", "H1–Sc1 2.356 → 2.591", "Hf1–O11 2.249 → 2.463"], "columns": "atom | place at x = 0, in Å from the defect's middle | move to x = 1, in Å | moments at x = 0 and 1, in μB | Bader charges likewise", "nearest_atoms": ["H1 | -0.20 1.16 -0.07 | -0.20 0.35 0.59 | 0.06 0.00 | 0.46 -0.53", "Sc1 | 0.20 -1.16 0.07 | -0.07 0.18 -0.03 | 0.01 0.00 | 2.17 2.19", "O1 | -0.72 0.63 -0.73 | -0.33 -0.28 -0.43 | 0.07 0.00 | -1.32 -1.38", "O2 | -1.27 -2.04 1.29 | -0.03 0.04 -0.02 | 0.00 0.00 | -1.38 -1.39", "O3 | 1.23 -2.44 -1.27 | -0.05 0.07 0.00 | 0.00 0.00 | -1.39 -1.39", "O4 | 1.39 -2.43 1.30 | -0.01 0.04 -0.03 | 0.00 0.00 | -1.38 -1.38", "O5 | 0.68 -0.05 1.85 | -0.01 0.01 0.06 | 0.02 0.00 | -1.37 -1.36", "O6 | 1.88 -0.01 -0.72 | -0.07 0.06 -0.02 | 0.00 0.00 | -1.38 -1.38", "O7 | -1.47 -2.03 -1.28 | -0.07 -0.13 -0.01 | 0.00 0.00 | -1.38 -1.36", "O8 | 1.15 2.65 -1.27 | 0.01 0.00 -0.01 | 0.01 0.00 | -1.40 -1.40", "Hf1 | -2.56 1.73 0.06 | 0.21 -0.08 0.03 | 0.07 0.00 | 2.74 2.71", "O9 | -1.46 3.00 -1.26 | 0.04 0.01 0.01 | 0.01 0.00 | -1.40 -1.40", "Zr1 | -0.18 1.71 -2.61 | -0.05 -0.07 0.04 | 0.02 0.00 | 2.72 2.73", "Zr2 | -0.23 1.70 2.48 | 0.00 0.00 -0.02 | 0.41 0.00 | 2.42 2.65", "O10 | -1.36 3.20 1.30 | -0.01 0.06 0.04 | 0.05 0.00 | -1.42 -1.38", "Hf2 | 0.12 4.02 0.02 | 0.01 -0.02 -0.01 | 0.05 0.00 | 2.75 2.77", "Zr3 | -2.82 -1.00 -2.52 | 0.10 0.13 0.14 | 0.01 0.00 | 2.73 2.74", "O11 | -4.11 2.70 -1.24 | 0.01 0.01 -0.05 | 0.00 0.00 | -1.39 -1.38"]}, "host_crystal": {"primitive_cell_Å": ["0.0000 5.0511 0.0000", "-0.0077 0.0000 5.0781", "5.2654 0.0000 -0.0080"], "supercell_matrix": [[-2, 1, -1], [1, -2, -1], [-1, -2, 1]], "nearest_image_Å": 12.5, "means_over_directions_in_r²SCAN": {"optical_permittivity": 4.88, "static_permittivity": 23.6, "mean_longitudinal_optical_phonon_meV": 83}, "masses_of_one_band_and_valley_in_HSE06": {"electron": {"density_of_states": 1.8, "harmonic_mean": 1.8}, "hole": {"density_of_states": 2.5, "harmonic_mean": 1.7}}}, "notes_on_the_results": {"notes_with_values_in_HSE06_unless_they_name_another_method": ["Sc_Hf–H_i(-1) is never the lowest charge (a negative U), by at least 1.21 eV: 0 and -2 are equal at 4.23 eV from the valence band's edge.", "At the other charge's structure Sc_Hf–H_i(-2) has a lower electronic state than the one whose values are given: by 0.14 eV in DD-r²SCAN (net spin 0 μB).", "In HSE06, DD-r²SCAN, HISS and r²SCAN the two states didn't keep one localised orbital and their own minima along the line, so there are no curves."]}, "run_times": ["HSE06 relaxation and search for lower electronic states in our DFT code, 3 runs (145 atoms): 28 to 44 s each on one H100.", "HSE06 in our DFT code: both charges' relaxations, the points of both curves, and the searches for lower electronic states (145 atoms): 246 s on one H100.", "HSE06 relaxation of the perfect supercell, and band edges in the primitive cell, in our DFT code (144 atoms): 24 s on one H200.", "HSE06 electron–phonon couplings with the band edges in our DFT code (145 atoms): 64 s on one H100.", "DD-r²SCAN in our DFT code: both charges' relaxations, the points of both curves, and the searches for lower electronic states (145 atoms): 294 s on one H100.", "DD-r²SCAN relaxation of the perfect supercell, and band edges in the primitive cell, in our DFT code (144 atoms): 24 s on one H200.", "HISS in our DFT code: both charges' relaxations, the points of both curves, and the searches for lower electronic states (145 atoms): 316 s on one H100.", "HISS relaxation of the perfect supercell, and band edges in the primitive cell, in our DFT code (144 atoms): 34 s on one H200.", "r²SCAN in our DFT code: both charges' relaxations, the points of both curves, and the searches for lower electronic states (145 atoms): 1,149 s on 32 vCPUs (AMD EPYC 9755).", "r²SCAN relaxation of the perfect supercell, and band edges in the primitive cell, in our DFT code (144 atoms): 17 s on 32 vCPUs (AMD EPYC)."]}